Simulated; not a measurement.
{"formula": "PtAg3", "space_group": "R-3m", "property": "optical response and colour of a metal", "method": {"name": "r²SCAN", "program": "dft", "known_error": "In our tests on 21 metals, its reflectance near 633 nm missed the measured one by 4 percentage points in the median, but by 19 to 28 in copper, TiN and AuAl₂, and in an earlier test by 38 in VN."}, "notes": ["The spectrum is that of independent particles, without local fields or spin–orbit coupling. The free electrons' damping isn't calculated, but taken as 0.1 eV. The transitions between bands are smeared by 0.1 eV, and their lifetimes, which would smooth peaks and dips, are left out.", "A reflectance is a flat surface's at normal incidence, and the colour is that of its mirror reflection in daylight. They and ε are means over polarisations. The film is free-standing and has that mean ε, and the sunlight is AM1.5G. The sphere is far smaller than the wavelength, and a value for a range is a mean over photon energy.", "r²SCAN puts the filled d bands of Ag too high, so any transitions from them begin too low, in a true metal by some tenths of an eV.", "The lowest plasmon is taken as the first energy at which ε₁ rises through zero with an ε₂ under 2, or under 5 if that zero is sharp."], "structure": {"cell": {"a": 2.835, "c": 28.488}, "sites": [["Pt", "3a", 0, 0, 0], ["Ag", "3b", 0, 0, 0.5], ["Ag", "6c", 0, 0, 0.2509]], "relaxed_in": "r²SCAN", "starting_structure": "a calculated one from the Alexandria database"}, "values": {"unscreened_plasma_energy_of_free_electrons_eV": 7.35, "least_unscreened_plasma_energy_over_polarisations_eV": 6.11, "polarisation_of_plasmon_and_onset": "across c", "lowest_plasmon_eV": null, "interband_onset_eV": null, "reflectance_percent": {"450 nm": 51, "550 nm": 70, "633 nm": 76, "650 nm": 77}, "permittivity_at_633_nm": {"ε1": -13, "ε2": 9.0}, "interband_ε2": {"0.5 eV": 62, "0.75 eV": 40, "1 eV": 33, "1.25 eV": 17, "1.5 eV": 12, "2 eV": 8.1, "3 eV": 7.3, "5 eV": 4.8}, "plasmonic_quality_−ε1/ε2_at_633_nm": 1.5, "colour_CIELAB": {"L*": 86, "a*": 0, "b*": 16, "C*": 16}, "sunlight_absorbed_by_an_opaque_piece_percent": 24, "daylight_through_a_10_nm_film_percent": 42, "width_of_hyperbolic_range_eV": 0.0, "absorption_of_a_small_sphere_in_water_um2_per_um3": {"400 to 700 nm": 28, "700 to 1350 nm": 2.4}, "mean_interband_ε2_from_800_to_2500_nm": 31}, "ground_state": {"method": "r²SCAN", "program": "dft", "energy_above_hull_meV_per_atom": 6, "magnetic_order": "none"}, "notes_on_the_results": {"notes": ["The free electrons' plasma energy is 7.35 eV (7.9 across c and 6.1 along c). The plasmon is given for light polarised across c, where the crystal conducts best. That polarisation's ε₁ first rises through zero at 7.91 eV, but with an ε₂ of 2.5 that is too damped to count as a plasmon. With such a loss a zero counts only if its width is under a fifth of its energy, and this one's width is 6.08 eV. That polarisation has no plasmon up to 24 eV.", "Up to 8 eV, the mean ε₂ of the transitions between bands has a local peak of 63 at 0.5 eV. For light polarised across c, the ε₂ of the transitions between bands is already over 1 at 0.3 eV, the lowest energy that is looked at, so no onset is given.", "At 633 nm, depending on the polarisation, it reflects 75% across c and 77% along c, a contrast of 3 points by the unrounded values.", "The absorption of a small sphere of it in water has no strong, clear peak between 0.5 and 5 eV, but rises to 84 μm² per μm³ by 5 eV. The sphere's plasmon needs ε₁ near −3.5 and a small ε₂.", "From 7.20 eV to 7.91 eV, ε₁ is negative for one polarisation and positive for another, and that is the widest of several such stretches. But to count as hyperbolic it has to be larger in size than ε₂ in both, and no such range is 0.05 eV wide. Within that stretch it comes nearest at 7.68 eV, where ε is −0.12 + 2.8i across c and 0.57 + 2.2i along c."]}, "run_times": {"this_property": ["r²SCAN single point with independent-particle optics (4 atoms, 1,024 k-points, 66 bands, k·p interpolation between the k-points): 41 s on 4 vCPUs (AMD EPYC)."]}}